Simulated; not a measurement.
{"formula": "LiBaUSe3", "space_group": "P2_1/m", "property": "electric field gradients and quadrupole couplings", "method": {"name": "r²SCAN+rVV10", "program": "dft", "known_error": "In our tests on 74 crystals, none a known magnet or with a U, 83 quadrupole couplings lay typically 10% from the measured ones, but small ones can be far off, and in four salts with nearly degenerate d orbitals Fe's Mössbauer splittings were mostly 1.6 to 3 times too large."}, "notes": ["The gradients are for atoms at rest. Vzz is the tensor's principal value of largest size. A coupling is the size of eQVzz/h, for the isotope's tabulated quadrupole moment Q (Stone, IAEA, INDC(NDS)-0833, 2021). A site's number counts its element's sites in the structure's order.", "Spin–orbit coupling is left out, which can move the gradients at and beside U. In our tests it moved some heavy elements' by next to nothing, and Bi's in Bi₂Se₃ by over half.", "The gradients are those of the magnetic state, whose order, uneven filling of the orbitals or slight distortion can give a site a gradient or an asymmetry that the structure's symmetry forbids. Where it makes a site's atoms differ, the largest is given. An NQR line leaves out the hyperfine field of that order, which would split it.", "The remaining notes are on the crystal's structure and ground state.", "A partly filled 5f shell has several states in r²SCAN, and a calculation can end in one that is up to 0.1 eV per atom above the lowest, with another gap and another ranking of the magnetic orders.", "The ground state's moments on uranium are the spins alone, without the orbital moments that spin–orbit coupling brings. The real moments on uranium, and their order, may be quite different, or they may vanish.", "r²SCAN puts the filled 5f levels of uranium too high and the empty ones too low, which can close a gap.", "r²SCAN+rVV10 can give a metal moments that are too large, or that the real one lacks, and can choose the wrong order."], "caution": "Some of these results are doubtful; see the notes after them.", "structure": {"cell": {"a": 8.923, "b": 4.267, "c": 9.274, "beta": 103.78}, "sites": [["Li", "2e", 0.0854, 0.25, 0.0901], ["Ba", "2e", 0.1881, 0.25, 0.7389], ["U", "2e", 0.6694, 0.25, 0.6616], ["Se", "2e", 0.1112, 0.25, 0.3675], ["Se", "2e", 0.5567, 0.25, 0.3327], ["Se", "2e", 0.7953, 0.25, 0.9821]], "relaxed_in": "r²SCAN+rVV10", "starting_structure": "a calculated one from the Alexandria database"}, "values": {"sites": {"Li": {"Vzz_1e21_V_per_m2": 0.04, "asymmetry": 0.24, "Vzz_axis": "towards a neighbouring Se", "isotope": "7Li", "quadrupole_coupling_size_MHz": 0.042, "highest_NQR_line_MHz": 0.021}, "Ba": {"Vzz_1e21_V_per_m2": 2.36, "asymmetry": 0.54, "isotope": "137Ba", "quadrupole_coupling_size_MHz": 13.5, "highest_NQR_line_MHz": 7.05}, "U": {"Vzz_1e21_V_per_m2": null}, "Se1": {"Vzz_1e21_V_per_m2": -0.45, "asymmetry": 0.93}, "Se2": {"Vzz_1e21_V_per_m2": -1.84, "asymmetry": 0.47}, "Se3": {"Vzz_1e21_V_per_m2": -1.41, "asymmetry": 0.56}}}, "ground_state": {"method": "r²SCAN+rVV10", "program": "dft", "energy_above_hull_meV_per_atom": 23, "magnetic_order": "antiferromagnetic"}, "notes_on_the_results": {"notes": ["In 10²¹ V/m², Vzz comes out as +5.49 (asymmetry 0.95) at U. That isn't given as a value, since the f shell may be partly filled, and this calculation can't be relied on for which of its orbitals are filled.", "Where the asymmetry is near 1, Vzz's sign and axis say little.", "The remaining notes are on the crystal's structure and ground state.", "The ground state's bands, in r²SCAN+rVV10, touch or overlap only slightly, and that functional can close a real gap."]}, "run_times": {"this_property": ["r²SCAN+rVV10 single point with electric field gradients (24 atoms, 144 k-points, spin-polarised): 4.5 min on 16 vCPUs (Intel Xeon)."]}}